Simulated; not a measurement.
{"formula": "V5WMo6", "space_group": "Immm", "property": "Bader charges", "method": {"name": "r²SCAN, with Bader's analysis of the density", "program": "our DFT code", "known_error": "In our tests on over 100 crystals, our DFT code's and VASP's mean charges of an element differed by 0.01 e in the median, and by about 0.3 e at most, in perchlorates, where our DFT code's match a calculation with all the electrons."}, "notes": ["Sites are numbered by element in the order of the structure's list, and are given only where an element's atoms differ by 0.05 e or more.", "A Bader charge is not an oxidation state: in a salt it's usually smaller, and in an alloy it also counts how the atoms share the space.", "Our own script averages the atoms' charges, and gives any maximum of the density on a bond between two like atoms of a non-metal or metalloid to those atoms.", "Electrons between the atoms, as in an electride, count as an atom's unless the density has a maximum there.", "The values leave out spin–orbit coupling."], "structure": {"cell": {"a": 4.356, "b": 6.145, "c": 13.051}, "sites": [["V", "2a", 0, 0, 0], ["V", "4i", 0, 0, 0.3327], ["V", "4j", 0.5, 0, 0.1669], ["W", "2d", 0.5, 0, 0.5], ["Mo", "4h", 0, 0.2533, 0.5], ["Mo", "8l", 0, 0.2483, 0.1679]], "relaxed_in": "r²SCAN", "starting_structure": "a calculated one from the Alexandria database"}, "values": {"mean_charges_e": {"V": 0.68, "W": -0.34, "Mo": -0.51}, "charges_of_unlike_sites_e": {"V1": 0.7, "V2": 0.7, "V3": 0.65, "Mo1": -0.44, "Mo2": -0.54}, "mean_basin_volumes_Å3": {"V": 10.7, "W": 17.0, "Mo": 17.3}}, "ground_state": {"method": "r²SCAN", "program": "our DFT code", "energy_above_hull_meV_per_atom": 3, "magnetic_order": "none"}, "run_times": {"this_property": ["Our DFT code, r²SCAN single point with Bader charges (12 atoms, 480 k-points): 52 s on 4 vCPUs (AMD EPYC)."]}}